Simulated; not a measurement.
{"material": "Hf0.5Zr0.5O2 with Y on 6.25% of the cation sites, Gd on 6.25% of the cation sites and compensating vacancies on 3.12% of the O sites, stress-free", "wanted": "its permittivity, stiffness and piezoelectric constants", "series": ["Hf0.5Zr0.5O2 with 2 X on cation sites, 2 Gd on cation sites and 2 anion vacancies, in a cell of 32 formula units, stress-free: the element X changes", "Hf0.5Zr0.5O2 with n Y on cation sites, n Gd on cation sites and n anion vacancies, in a cell of 32 formula units, stress-free: the number n changes", "Fluorite oxides with 2 Y on cation sites, 2 Gd on cation sites and 2 anion vacancies, in a cell of 32 formula units, stress-free: the host changes", "Hf0.5Zr0.5O2 with 2 Y on cation sites, 2 X on cation sites and 2 anion vacancies, in a cell of 32 formula units, stress-free: the element X changes"], "method": "Plane-wave PAW DFT in our DFT code, at 0 K, in a neutral periodic cell of 32 formula units, Hf14Zr14Y2Gd2O62, with a smooth cutoff centred at 570 eV (510 in HSE06). Structures were searched with the learned potential PET-MAD, and relaxed on the forces of r²SCAN+rVV10. The cations are in one fixed quasi-random arrangement. Vacancies and guest anions are on the lowest sites that a search of each stress-free phase found. The search for the tetragonal phase leans against forms in which Hf and Zr lose their eighth bond, so such a form can lie lower. The cell's edges are relaxed and its angles held, but for the monoclinic one. The 4f shell of Gd is held in the core. Values in r²SCAN, PBEsol, LDA and HSE06 are each relaxed again in that functional, on its own lattice. Gaps are between the last filled and the first empty level on four k-points that include Γ, after a search for lower electronic states. Optical permittivities and Born charges are by perturbation theory, on k-points that our DFT code refines. The ions' harmonic response, the stiffness and the Berry phases are by finite differences on the k-point (¼, ¼, ¼), and in HSE06 on those four points.", "definitions": "Permittivities are relative and at fixed strain, stiffnesses are at fixed field, and piezoelectric constants are the proper ones. All are those of one domain, with no part from moving walls, hopping defects or a change of phase. Axes 1, 2 and 3 are x, y and z, which lie along or near each cell's a, b and c. In the polar phase a is the long axis, and c points along the polarisation as counted from the fluorite structure. The tetragonal phase has a cell like the fluorite's, and its fourfold axis is that of its largest shift, which is usually a. d33f is along c, with the plane across it clamped. A mean is a third of the trace. The effective polar frequency is that at which one vibration with all the Born charges' strength would give the ions' part of the permittivity. The shifts are means along axis 3, for a field or a strain along it, and linearity is tested only there. Coordinations are Hoppe's effective ones.", "known_errors": ["Mean errors of r²SCAN+rVV10 against measurements at room temperature, with marks that were set beforehand: monoclinic and polar fluorites' static permittivity, 17% on 4 values (mark 25%); bulk yttria-stabilised zirconia's static permittivity, 21% on 4 values (mark 20%) and 44% on 1 change with doping, which misses; doped tetragonal and cubic films' static permittivity, 41% on 6 values (mark 25%), which misses; yttria-stabilised zirconia's optical permittivity, 9% on 1 value (mark 10%).", "For HfO2 and its alloys alone, the sizes were off by these amounts: static permittivity −31 to +145% (8 values).", "For ZrO2 and its alloys alone, the sizes were off by these amounts: static permittivity −11 to +27% (6 values); optical permittivity +9% (1 value).", "Laboratories differ by up to about half on these permittivities. Stiffnesses, piezoelectric constants, strained films and uncompensated vacancies weren't checked against measurements.", "Against denser k-meshes, in one or two doped cells, the semilocal permittivities, stiffnesses and e33 moved by 0.2% at most, and the shears' e by under 2%, but the one k-point splits tetragonal HfO2's two equal principal values by up to 6%.", "In 16 polar cells VASP, along our DFT code's patterns of shifts, differed on average by 2.9% in the ions' part of ε33, 3.7% in e33 and 0.6% in C33.", "In 3 doped hafnias, the standard deviation between two or three quasi-random arrangements was 0 to 2% in the monoclinic phase's mean static permittivity, 1 to 5% in the polar one's, 18 to 39% in the tetragonal one's and 7 to 43% in e33.", "In 5 doped zirconias, the standard deviation between two or three quasi-random arrangements was 0 to 1% in the monoclinic phase's mean static permittivity, 1 to 10% in the polar one's, 2 to 7% in the tetragonal one's and 3 to 32% in e33."], "doubts": ["Some of these results are doubtful; see the notes after them."], "phases": {"polar orthorhombic (Pca2₁)": {"mean_static_permittivity": {"r²SCAN+rVV10": 24.0, "r²SCAN": 24.4, "PBEsol": 25.7, "LDA": 24.8, "HSE06": 23.8}, "static_permittivity_11_22_33": {"r²SCAN+rVV10": [20.5, 24.0, 27.6], "r²SCAN": [20.8, 24.8, 27.7], "PBEsol": [21.8, 25.9, 29.5], "LDA": [20.9, 24.8, 28.7], "HSE06": [20.1, 23.9, 27.4]}, "mean_optical_permittivity": {"r²SCAN+rVV10": 4.74, "r²SCAN": 4.72, "PBEsol": 5.15, "LDA": 5.16, "HSE06": 4.41}, "e33_C_per_m2": {"r²SCAN+rVV10": -0.79, "r²SCAN": -0.65, "PBEsol": -0.66, "LDA": -0.87, "HSE06": -0.57}, "e31_C_per_m2": {"r²SCAN+rVV10": -0.07, "r²SCAN": -0.44, "PBEsol": 0.13, "LDA": 0.45, "HSE06": -0.46}, "e32_C_per_m2": {"r²SCAN+rVV10": -1.2, "r²SCAN": -1.15, "PBEsol": -1.07, "LDA": -1.11, "HSE06": -1.07}, "e15_C_per_m2": {"r²SCAN+rVV10": 0.21, "r²SCAN": 0.11, "PBEsol": 0.24, "LDA": 0.29, "HSE06": 0.09}, "e24_C_per_m2": {"r²SCAN+rVV10": 0.72, "r²SCAN": 0.69, "PBEsol": 0.76, "LDA": 0.9, "HSE06": 0.63}, "d33_pm_per_V": {"r²SCAN+rVV10": -1.4, "r²SCAN": -0.7, "PBEsol": -1.2, "LDA": -2.1, "HSE06": -0.5}, "d31_pm_per_V": {"r²SCAN+rVV10": 2.3, "r²SCAN": 0.6, "PBEsol": 3.2, "LDA": 4.1, "HSE06": 0.2}, "d32_pm_per_V": {"r²SCAN+rVV10": -3.6, "r²SCAN": -3.0, "PBEsol": -3.7, "LDA": -3.8, "HSE06": -2.7}, "d15_pm_per_V": {"r²SCAN+rVV10": 3.6, "r²SCAN": 2.1, "PBEsol": 4.6, "LDA": 4.6, "HSE06": 1.8}, "d24_pm_per_V": {"r²SCAN+rVV10": 9.7, "r²SCAN": 9.3, "PBEsol": 11.1, "LDA": 13.5, "HSE06": 8.4}, "d33f_pm_per_V": {"r²SCAN+rVV10": -1.94, "r²SCAN": -1.6, "PBEsol": -1.59, "LDA": -2.12, "HSE06": -1.35}, "C11_C22_C33_GPa": {"r²SCAN+rVV10": [334, 376, 380], "r²SCAN": [321, 372, 377], "PBEsol": [317, 363, 366], "LDA": [349, 388, 390], "HSE06": [315, 381, 385]}, "C23_C13_C12_GPa": {"r²SCAN+rVV10": [132, 116, 147], "r²SCAN": [129, 108, 137], "PBEsol": [129, 113, 141], "LDA": [141, 132, 160], "HSE06": [130, 101, 133]}, "C44_C55_C66_GPa": {"r²SCAN+rVV10": [75, 63, 100], "r²SCAN": [74, 60, 97], "PBEsol": [69, 57, 94], "LDA": [69, 67, 98], "HSE06": [76, 59, 97]}, "Hill_bulk_and_shear_moduli_GPa": {"r²SCAN+rVV10": [208, 90], "r²SCAN": [201, 89], "PBEsol": [200, 85], "LDA": [221, 90], "HSE06": [199, 90]}, "gap_eV": {"r²SCAN+rVV10": 4.12, "r²SCAN": 4.16, "PBEsol": 3.7, "LDA": 3.69, "HSE06": 5.29}, "lattice_constants_A": {"r²SCAN+rVV10": [5.264, 5.082, 5.131], "r²SCAN": [5.281, 5.093, 5.145], "PBEsol": [5.254, 5.076, 5.123], "LDA": [5.202, 5.039, 5.082], "HSE06": [5.272, 5.088, 5.138]}, "what_explains_them_in_r²SCAN+rVV10": {"volume_per_cation_site_A3": 34.31, "density_g_per_cm3": 7.955, "by_element": {"Y": {"coordination": 6.8, "bond_A": 2.289, "bader_charge_e": 2.25, "mean_born_charge_e": 3.97, "shift_against_O_pm_per_MV_per_cm": 1.18, "shift_against_O_pm_per_percent_of_strain": -1.22}, "Hf": {"coordination": 6.5, "bond_A": 2.122, "bader_charge_e": 2.72, "mean_born_charge_e": 5.16, "shift_against_O_pm_per_MV_per_cm": 1.03, "shift_against_O_pm_per_percent_of_strain": -0.67}, "Zr": {"coordination": 6.6, "bond_A": 2.143, "bader_charge_e": 2.68, "mean_born_charge_e": 5.27, "shift_against_O_pm_per_MV_per_cm": 1.01, "shift_against_O_pm_per_percent_of_strain": -0.61}, "Gd": {"coordination": 6.8, "bond_A": 2.316, "bader_charge_e": 2.2, "mean_born_charge_e": 3.99, "shift_against_O_pm_per_MV_per_cm": 1.09, "shift_against_O_pm_per_percent_of_strain": -1.29}, "O": {"coordination": 3.3, "bond_A": 2.145, "bader_charge_e": -1.36, "mean_born_charge_e": -2.61}}, "largest_shear_stress_that_the_held_shape_leaves_GPa": 0.7, "anions'_mean_polar_shift_A": 0.24, "vacancies'_and_guest_anions'_sites": [{"what": "anion vacancy", "bonded_sites": ["Gd", "Hf", "Zr"], "nearest_dopant_A": 2.0, "nearest_vacancy_A": 5.8}, {"what": "anion vacancy", "bonded_sites": ["Hf", "Hf", "Zr"], "nearest_dopant_A": 3.5, "nearest_vacancy_A": 5.8}], "effective_polar_frequency_per_cm": 287, "ions'_part_of_the_permittivity_33": {"linear": 22.9, "between fields of ±1 MV/cm": 23.0}, "with_the_ions_clamped": {"e33_C_per_m2": 0.51, "C33_GPa": 420}, "ions'_part_of_e33_C_per_m2": {"linear": -1.3, "between strains of ±0.5%": -1.3}}}, "tetragonal (P4₂/nmc)": {"mean_static_permittivity": {"r²SCAN+rVV10": 29.3, "r²SCAN": 31.5, "PBEsol": 31.6, "LDA": 28.0, "HSE06": 29.5}, "static_permittivity's_principal_values": {"r²SCAN+rVV10": [25.4, 29.9, 32.7], "r²SCAN": [26.4, 31.6, 36.5], "PBEsol": [27.3, 32.6, 35.1], "LDA": [25.4, 28.6, 30.0], "HSE06": [25.7, 29.7, 33.0]}, "mean_optical_permittivity": {"r²SCAN+rVV10": 4.82, "r²SCAN": 4.79, "PBEsol": 5.24, "LDA": 5.24, "HSE06": 4.48}, "Hill_bulk_and_shear_moduli_GPa": {"r²SCAN+rVV10": [217, 84]}, "gap_eV": {"r²SCAN+rVV10": 4.45, "r²SCAN": 4.46, "PBEsol": 3.94, "LDA": 3.94, "HSE06": 5.65}, "lattice_constants_A": {"r²SCAN+rVV10": [5.12, 5.131, 5.133], "r²SCAN": [5.132, 5.144, 5.147], "PBEsol": [5.111, 5.12, 5.123], "LDA": [5.069, 5.077, 5.078], "HSE06": [5.124, 5.137, 5.135]}, "share_of_Hf_and_Zr_with_eight_bonds_of_those_that_vacancies_allow": {"r²SCAN+rVV10": 0.62, "r²SCAN": 0.62, "PBEsol": 0.62, "LDA": 0.62, "HSE06": 0.62}, "note": "In r²SCAN+rVV10 it's nearer to the cubic phase than to the tetragonal one.", "what_explains_them_in_r²SCAN+rVV10": {"volume_per_cation_site_A3": 33.71, "density_g_per_cm3": 8.098, "by_element": {"Y": {"coordination": 7.9, "bond_A": 2.323, "bader_charge_e": 2.26, "mean_born_charge_e": 3.98, "shift_against_O_pm_per_MV_per_cm": 0.72}, "Hf": {"coordination": 6.7, "bond_A": 2.133, "bader_charge_e": 2.73, "mean_born_charge_e": 5.24, "shift_against_O_pm_per_MV_per_cm": 0.89}, "Zr": {"coordination": 7.0, "bond_A": 2.167, "bader_charge_e": 2.7, "mean_born_charge_e": 5.35, "shift_against_O_pm_per_MV_per_cm": 0.82}, "Gd": {"coordination": 7.1, "bond_A": 2.344, "bader_charge_e": 2.21, "mean_born_charge_e": 4.06, "shift_against_O_pm_per_MV_per_cm": 0.64}, "O": {"coordination": 3.5, "bond_A": 2.167, "bader_charge_e": -1.37, "mean_born_charge_e": -2.65}}, "largest_shear_stress_that_the_held_shape_leaves_GPa": 0.8, "anions'_mean_tetragonal_shift_along_a_b_c_A": [0.09, 0.08, 0.1], "vacancies'_and_guest_anions'_sites": [{"what": "anion vacancy", "bonded_sites": ["Hf", "Hf", "Zr", "Zr"], "nearest_dopant_A": 4.2, "nearest_vacancy_A": 5.7}, {"what": "anion vacancy", "bonded_sites": ["Gd", "Hf", "Hf", "Zr"], "nearest_dopant_A": 2.2, "nearest_vacancy_A": 5.7}], "effective_polar_frequency_per_cm": 257, "ions'_part_of_the_permittivity_33": {"linear": 21.6, "between fields of ±1 MV/cm": 21.6}}}, "monoclinic (P2₁/c)": {"mean_static_permittivity": {"r²SCAN+rVV10": 18.2, "r²SCAN": 18.7, "PBEsol": 19.2, "LDA": 18.1, "HSE06": 18.0}, "static_permittivity's_principal_values": {"r²SCAN+rVV10": [15.7, 18.8, 20.3], "r²SCAN": [16.1, 19.2, 20.8], "PBEsol": [16.5, 19.6, 21.4], "LDA": [15.6, 18.6, 20.2], "HSE06": [15.8, 18.4, 19.9]}, "mean_optical_permittivity": {"r²SCAN+rVV10": 4.6, "r²SCAN": 4.57, "PBEsol": 4.97, "LDA": 4.99, "HSE06": 4.27}, "Hill_bulk_and_shear_moduli_GPa": {"r²SCAN+rVV10": [185, 89]}, "gap_eV": {"r²SCAN+rVV10": 4.08, "r²SCAN": 4.12, "PBEsol": 3.62, "LDA": 3.58, "HSE06": 5.23}, "lattice_constants_A": {"r²SCAN+rVV10": [5.313, 5.161, 5.225], "r²SCAN": [5.339, 5.181, 5.229], "PBEsol": [5.314, 5.161, 5.215], "LDA": [5.263, 5.119, 5.176], "HSE06": [5.339, 5.184, 5.215]}, "what_explains_them_in_r²SCAN+rVV10": {"angles_deg": [90.0, 90.0, 98.8], "volume_per_cation_site_A3": 35.39, "density_g_per_cm3": 7.713, "by_element": {"Y": {"coordination": 6.7, "bond_A": 2.278, "bader_charge_e": 2.24, "mean_born_charge_e": 3.89, "shift_against_O_pm_per_MV_per_cm": 0.51}, "Hf": {"coordination": 6.5, "bond_A": 2.12, "bader_charge_e": 2.71, "mean_born_charge_e": 5.12, "shift_against_O_pm_per_MV_per_cm": 0.54}, "Zr": {"coordination": 6.5, "bond_A": 2.137, "bader_charge_e": 2.68, "mean_born_charge_e": 5.18, "shift_against_O_pm_per_MV_per_cm": 0.56}, "Gd": {"coordination": 6.6, "bond_A": 2.31, "bader_charge_e": 2.2, "mean_born_charge_e": 4.03, "shift_against_O_pm_per_MV_per_cm": 0.58}, "O": {"coordination": 3.4, "bond_A": 2.141, "bader_charge_e": -1.36, "mean_born_charge_e": -2.58}}, "largest_shear_stress_that_the_held_shape_leaves_GPa": 0.6, "vacancies'_and_guest_anions'_sites": [{"what": "anion vacancy", "bonded_sites": ["Gd", "Hf", "Zr"], "nearest_dopant_A": 2.1, "nearest_vacancy_A": 5.5}, {"what": "anion vacancy", "bonded_sites": ["Hf", "Hf", "Zr"], "nearest_dopant_A": 3.6, "nearest_vacancy_A": 5.5}], "effective_polar_frequency_per_cm": 336, "ions'_part_of_the_permittivity_33": {"linear": 14.1, "between fields of ±1 MV/cm": 14.1}}}}, "changes": {"from": "Hf0.5Zr0.5O2, stress-free", "the polar phase's mean static permittivity": {"r²SCAN+rVV10": 1.1, "r²SCAN": 0.8, "PBEsol": 1.5, "LDA": 2.1, "HSE06": 1.1, "methods_agree_on_the_sign": "yes"}, "the polar phase's e33, in C/m²": {"r²SCAN+rVV10": 0.73, "r²SCAN": 0.72, "PBEsol": 0.78, "LDA": 0.74, "HSE06": 0.78, "methods_agree_on_the_sign": "yes"}, "the polar phase's d33 with its plane clamped, in pm/V": {"r²SCAN+rVV10": 1.94, "r²SCAN": 1.88, "PBEsol": 2.23, "LDA": 2.04, "HSE06": 1.97, "methods_agree_on_the_sign": "yes"}, "the tetragonal phase's mean static permittivity": {"r²SCAN+rVV10": -30.9, "r²SCAN": -45.8, "PBEsol": -31.8, "LDA": -18.2, "HSE06": -33.4, "methods_agree_on_the_sign": "yes"}, "the monoclinic phase's mean static permittivity": {"r²SCAN+rVV10": -0.3, "r²SCAN": -0.1, "PBEsol": -0.2, "LDA": -0.4, "HSE06": -0.1, "methods_agree_on_the_sign": "too close to tell"}}, "r²SCAN+rVV10_structure_of_the_polar_phase": {"cell_A": [[10.527, 0.0, 0.0], [0.0, 10.164, 0.0], [0.0, 0.0, 10.262]], "fractional_positions": {"Y": "0.9858 0.9961 0.0008; 0.4973 0.4887 0.4992", "Hf": "0.9836 0.9896 0.5065; 0.0187 0.7583 0.2496; 0.9919 0.4944 0.4934; 0.0169 0.2586 0.7515; 0.7351 0.7568 0.5006; 0.7599 0.2531 0.4851; 0.4963 0.7650 0.7436; 0.5117 0.7523 0.2425; 0.4825 0.4939 0.0062; 0.5079 0.2623 0.7672; 0.2609 0.9901 0.2481; 0.2328 0.7583 0.9993; 0.2297 0.7555 0.5027; 0.2316 0.2644 0.0057", "Zr": "0.0157 0.7568 0.7542; 0.9822 0.4933 0.9982; 0.0198 0.2598 0.2498; 0.7648 0.9901 0.7508; 0.7639 0.9913 0.2615; 0.7409 0.7694 0.0180; 0.7677 0.4920 0.2497; 0.7362 0.2600 0.9990; 0.4813 0.9922 0.9987; 0.4782 0.9779 0.4826; 0.2600 0.9965 0.7498; 0.2686 0.4924 0.7504; 0.2660 0.4919 0.2523; 0.2384 0.2598 0.5036", "Gd": "0.7608 0.4844 0.7308; 0.5130 0.2548 0.2487", "O": "0.8583 0.8530 0.8776; 0.8809 0.8494 0.6273; 0.8659 0.8578 0.3821; 0.8775 0.8545 0.1383; 0.9222 0.5987 0.8240; 0.8258 0.5874 0.5435; 0.9381 0.5910 0.3118; 0.8143 0.5941 0.0656; 0.8711 0.3469 0.8731; 0.8969 0.3537 0.6149; 0.8778 0.3594 0.3686; 0.8854 0.3617 0.1228; 0.9280 0.0929 0.8132; 0.8180 0.0871 0.5796; 0.9212 0.1033 0.3423; 0.8122 0.1047 0.0985; 0.6135 0.8593 0.8727; 0.6237 0.9037 0.6199; 0.6115 0.8720 0.3737; 0.6316 0.9018 0.1280; 0.6059 0.6444 0.6268; 0.6784 0.6522 0.3293; 0.5729 0.6603 0.0710; 0.6093 0.3964 0.8741; 0.6322 0.3240 0.6183; 0.6415 0.3863 0.3736; 0.6368 0.3988 0.1177; 0.6745 0.1488 0.8233; 0.6592 0.1235 0.3729; 0.5671 0.1587 0.0540; 0.3585 0.8602 0.8718; 0.3770 0.8580 0.6194; 0.3621 0.8467 0.3742; 0.3836 0.8560 0.1225; 0.4408 0.5979 0.8325; 0.3288 0.6054 0.5856; 0.4331 0.5894 0.3125; 0.3191 0.5976 0.0734; 0.3657 0.3600 0.8798; 0.3855 0.3538 0.6357; 0.3623 0.3585 0.3804; 0.3745 0.3632 0.1216; 0.4316 0.0873 0.8200; 0.3433 0.1015 0.5745; 0.4243 0.0719 0.3189; 0.3179 0.0933 0.0733; 0.1182 0.8893 0.8698; 0.1331 0.8942 0.6223; 0.1121 0.8957 0.3754; 0.1380 0.8864 0.1277; 0.1813 0.6543 0.8260; 0.0710 0.6564 0.5765; 0.1806 0.6575 0.3295; 0.0653 0.6623 0.0707; 0.1162 0.3935 0.8753; 0.1391 0.3956 0.6247; 0.1201 0.3921 0.3748; 0.1321 0.4020 0.1256; 0.1814 0.1593 0.8291; 0.0776 0.1513 0.5800; 0.1814 0.1551 0.3266; 0.0749 0.1681 0.0817"}}, "notes_on_the_results": {"doubts": ["In every method the tetragonal cell has distorted with the cell's own period, and only 62% of the Hf and Zr that could have eight bonds keep them. That can halve its permittivity."]}, "run_times": ["one phase's search with PET-MAD, and its r²SCAN+rVV10 relaxations in our DFT code, 6 runs (94 atoms): 1,574 to 9,077 s each on 8 vCPUs (Intel Xeon).", "r²SCAN+rVV10 relaxations and responses to fields and strains, for 3 phases, in our DFT code (94 atoms): 11,399 s on 8 vCPUs (Intel Xeon).", "the phases relaxed again in r²SCAN, in our DFT code, with steps from PET-MAD (94 atoms): 276 s on 8 vCPUs (AMD EPYC).", "r²SCAN relaxations and responses to fields and strains, for 3 phases, in our DFT code (94 atoms): 1,460 s on 16 vCPUs (AMD EPYC).", "the phases relaxed again in PBEsol, in our DFT code, with steps from PET-MAD (94 atoms): 337 s on 8 vCPUs (Intel Xeon).", "PBEsol relaxations and responses to fields and strains, for 3 phases, in our DFT code (94 atoms): 1,686 s on 16 vCPUs (Intel Xeon).", "the phases relaxed again in LDA, in our DFT code, with steps from PET-MAD (94 atoms): 182 s on 8 vCPUs (Intel Xeon).", "LDA relaxations and responses to fields and strains, for 3 phases, in our DFT code (94 atoms): 1,277 s on 16 vCPUs (AMD EPYC).", "HSE06 relaxations and responses to fields and strains, for 3 phases, in our DFT code (94 atoms): 23,550 s on 16 vCPUs (Intel Xeon)."]}